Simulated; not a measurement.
{"formula": "BaSrGa4O8", "space_group": "Imm2", "property": "band gap under pressure", "method": {"name": "r²SCAN, from cells of slightly less and more volume with the shape and atoms relaxed, at 0 K", "program": "dft", "known_error": "In our tests of r²SCAN on nine mostly stiff crystals without moments, the gap's dE/d ln V was on average 1.0 eV from the measured one and its dE/dP 7 meV per GPa, though a soft crystal's error per GPa can be many times that."}, "notes": ["The remaining notes are on the crystal's structure and ground state.", "The gap in r²SCAN is typically 20 to 30% too narrow, by our tests."], "values": {"gap_slope_with_pressure_meV_per_GPa": 31.2, "gap_slope_with_log_volume_eV": -2.68, "least_direct_gap_slope_with_log_volume_eV": -2.68, "hydrostatic_bulk_modulus_GPa": 85.9}, "structure": {"cell": {"a": 8.446, "b": 9.281, "c": 5.239}, "sites": [["Ba", "2a", 0, 0, 0], ["Sr", "2b", 0, 0.5, 0.4354], ["Ga", "8e", 0.2068, 0.3324, 0.9613], ["O", "4c", 0.2026, 0, 0.5822], ["O", "4d", 0, 0.3223, 0.0701], ["O", "8e", 0.2131, 0.3319, 0.6098]], "relaxed_in": "r²SCAN", "starting_structure": "a calculated one, made by putting other elements into a structure from the Materials Project or the Crystallography Open Database and relaxing it with the learned potential PET-OMat"}, "ground_state": {"method": "r²SCAN", "program": "dft", "energy_above_hull_meV_per_atom": 0, "band_gap_eV": 3.86, "magnetic_order": "none"}, "notes_on_the_results": {"notes": ["With 2% less and more volume (steps of 0.02 in ln V), and the shape and atoms relaxed, the pressure changes by +1.81 and −1.63 GPa, which is a bulk modulus of 85.9 GPa. Each 1% of volume changes a by 0.42%, b by 0.23% and c by 0.35%.", "The r²SCAN gap changes by +53 meV when squeezed and by −54 meV when stretched, so dE/d ln V is −2.68 eV and dE/dP is 31.2 meV per GPa.", "The gap stays direct, so the least direct gap has nearly the same slope."]}, "run_times": {"this_property": ["r²SCAN relaxation in a fixed cell, 6 runs (14 atoms, 180 k-points): from 13 s (3 steps) to 24 s (2 steps) on 16 vCPUs, summing to 1.9 min.", "r²SCAN single point with band energies, 3 runs (14 atoms, 45 k-points, bands at 35 k-points): 14 to 23 s each on 4 vCPUs (AMD EPYC), summing to 52 s.", "Together these used 34 vCPU-minutes."]}}